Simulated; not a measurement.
{"formula": "CaMo2O4", "space_group": "Fd-3m", "property": "magnetic ground state among collinear orders", "method": {"name": "r²SCAN+U (U = 2.7 eV on Mo)", "program": "dft", "known_error": "On oxides and halides with a U in our tests, it told rightly whether a magnet has a net moment or is an antiferromagnet in 158 of 184, missed measured ordered moments by 0.3 μB on average, and gave an order to 10 of 11 that really have none."}, "notes": ["The moments are spins alone, and a site's is that within a sphere whose radius is about 0.4 of its atom's shortest bond. That holds only a third to three quarters of a 4d or 5d ion's spin.", "The gap in r²SCAN+U may be too narrow, but a U on Mo or W can also open a gap in a crystal that is really a metal."], "caution": "Some of these results are doubtful; see the notes after them.", "structure": {"origin_choice": 2, "cell": {"a": 9.142}, "sites": [["Ca", "8a", 0.125, 0.125, 0.125], ["Mo", "16d", 0.5, 0.5, 0.5], ["O", "32e", 0.2656, 0.2656, 0.2656]], "relaxed_in": "r²SCAN+U (U = 2.7 eV on Mo)", "starting_structure": "a calculated one from the Materials Project"}, "values": {"magnetic_order": "antiferromagnetic", "kind_of_order_is_decided_in_this_method": true, "net_moment_μB_per_formula_unit": 0.0, "site_moments_μB": {"Mo": [1.77, -1.77]}, "list_of_orders": [{"order": "the ground state's order (spins opposed in 2/3 of the Mo–Mo pairs at 3.25 Å and 1/3 at 5.62 Å)", "energy_meV_per_magnetic_atom": -65}, {"order": "spins opposed in 2/3 of the Mo–Mo pairs at 3.25 Å and 2/3 at 5.62 Å", "energy_meV_per_magnetic_atom": -64}, {"order": "spins opposed in half of the Mo–Mo pairs at 3.25 Å and half at 5.62 Å", "energy_meV_per_magnetic_atom": -49}, {"order": "spins opposed in 1/3 of the Mo–Mo pairs at 3.25 Å and 2/3 at 5.62 Å", "energy_meV_per_magnetic_atom": -34}, {"order": "parallel spins", "energy_meV_per_magnetic_atom": 0}]}, "ground_state": {"method": "r²SCAN+U", "program": "dft", "energy_above_hull_meV_per_atom": 34}, "notes_on_the_results": {"notes": ["By their coarse meshes of k-points, the list's energies can be several meV off.", "The crystal lies 34 meV per atom above another structure of this formula, one from the Materials Project in space group Pnma.", "Spins are opposed in 2/3 of the Mo–Mo pairs at 3.23 Å. The spins form (210) layers 1.0 Å apart, two up and two down.", "This is the lowest state found from six collinear starts. The list's distances and energies, per Mo, are from rougher runs with fewer k-points, on the structure relaxed from parallel spins. With the two compared states relaxed and with the full k-points, this state lies 81 meV per Mo below parallel spins. The list leaves out the state without moments, which lies at +2199.", "In its magnetic order, a distortion strains the crystal by up to 2.2% and shifts atoms by up to 0.06 Å, which is averaged out in the structure that is given.", "A U works against bonds between atoms of Mo or W, and favours moments in their place: in our tests with r²SCAN, it removed the pairs of MoO₂'s measured structure, and took the real La₂Mo₂O₇ from 9 to 67 meV per atom above the hull. Here such atoms have moments and lie near enough to bond, so those moments, the structure and any gap may be false, and the crystal may seem more stable than it is."]}}